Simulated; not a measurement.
{"formula": "Sr5Si3", "space_group": "I4/mcm", "property": "Seebeck coefficient against doping and temperature", "of": {"carriers": "holes"}, "method": {"name": "Boltzmann equation at a constant relaxation time, on HSE06's bands with spin–orbit coupling, as our own script fitted them to its levels and r²SCAN's", "program": "The DFT code and BoltzTraP2 26.3.1", "known_error": "In our tests on five undoped semimetals at 300 K, it had the wrong sign in two, and missed the measured coefficients by 8 to 79 μV/K, while it gave another, Fe₂VAl, a false gap of about 1 eV. In later tests with the DFT code on ScAs and WSi₂, whose bands overlap by over 1 eV, it had the right signs, and missed their small coefficients by up to 7 μV/K. Our only test on a doped crystal whose bands overlap by over 0.1 eV in r²SCAN was Cu₃SbSe₄, which is really a semiconductor, and there it missed measured coefficients by up to 370 μV/K."}, "notes": ["BoltzTraP2 interpolated the bands from 519 k-points that symmetry leaves distinct, and misses further points near the edges by about 2 meV.", "Each mass is that of one parabolic band with as many holes and the same conductivity or Seebeck coefficient. Those are of the holes alone, and count the undoped crystal's own among them.", "The values without an axis are for grains of all orientations side by side.", "While one sign of carrier conducts, the coefficient depends on how the relaxation time changes with energy, and not on its length. The second set of values has scattering in proportion to the density of states, which in doped crystals missed measurements by more, nearly always falling short, and sometimes had the wrong sign. Among undoped semimetals it had the measured sign in CoSi, NbP, NbAs, TaAs and ScAs, but on r²SCAN's bands not in Fe₂VAl.", "Doping only moves the Fermi level in the static crystal's bands, which is crude at 10²¹ per cm³. Phonon drag and polarons are left out, and whether the crystal can be so doped or so heated isn't calculated."], "caution": "Some of these results are doubtful; see the notes after them.", "structure": {"cell": {"a": 8.096, "c": 15.789}, "sites": [["Sr", "4c", 0, 0, 0], ["Sr", "16l", 0.181, 0.681, 0.1398], ["Si", "4a", 0, 0, 0.25], ["Si", "8h", 0.3926, 0.8926, 0]], "relaxed_in": "r²SCAN", "starting_structure": "a measured one from the Crystallography Open Database"}, "values": {"net_doping_per_cm3": [1e+18, 1e+19, 1e+20, 1e+21], "seebeck_coefficient_microvolt_per_K": {"300 K": [41, 43, 57, 16], "600 K": [24, 26, 41, 43], "900 K": [1, 3, 14, 53]}, "seebeck_coefficient_with_scattering_by_density_of_states_microvolt_per_K": {"300 K": [-16, -14, 7, -21], "600 K": [-17, -16, -10, -20], "900 K": [-35, -35, -32, -28]}, "seebeck_coefficient_by_axis_microvolt_per_K": {"a": {"300 K": [57, 59, 72, 15], "600 K": [35, 37, 53, 39], "900 K": [7, 9, 20, 49]}, "c": {"300 K": [-29, -30, -33, 51], "600 K": [-42, -42, -39, 100], "900 K": [-35, -34, -26, 87]}}, "conductivity_over_relaxation_time_1e18_per_ohm_m_s": {"300 K": [14, 14, 17, 38], "600 K": [18, 18, 19, 34], "900 K": [23, 23, 23, 31]}, "conductivity_over_relaxation_time_by_axis_1e18_per_ohm_m_s": {"a": {"300 K": [17, 17, 21, 55], "600 K": [23, 24, 25, 48], "900 K": [29, 29, 30, 42]}, "c": {"300 K": [7.5, 7.4, 6.8, 3.7], "600 K": [8.0, 8.0, 7.5, 6.8], "900 K": [9.5, 9.5, 9.1, 9.5]}}, "undoped_seebeck_coefficient_microvolt_per_K": {"300 K": 41, "600 K": 24, "900 K": 1}, "undoped_seebeck_coefficient_with_scattering_by_density_of_states_microvolt_per_K": {"300 K": -17, "600 K": -17, "900 K": -35}, "undoped_seebeck_coefficient_by_axis_microvolt_per_K": {"a": {"300 K": 56, "600 K": 35, "900 K": 7}, "c": {"300 K": -29, "600 K": -42, "900 K": -35}}, "undoped_conductivity_over_relaxation_time_1e18_per_ohm_m_s": {"300 K": 14, "600 K": 18, "900 K": 23}, "undoped_conductivity_over_relaxation_time_by_axis_1e18_per_ohm_m_s": {"a": {"300 K": 17, "600 K": 23, "900 K": 29}, "c": {"300 K": 7.5, "600 K": 8.0, "900 K": 9.5}}, "undoped_carriers_of_each_sign_per_cm3": {"300 K": 1e+20, "600 K": 1.7e+20, "900 K": 2.7e+20}, "fermi_level_below_the_valence_band_top_eV": {"300 K": [0.03, 0.03, 0.05, 0.2], "600 K": [0.01, 0.01, 0.03, 0.17], "900 K": [-0.01, -0.01, 0.01, 0.14]}, "conductivity_mass_in_electron_masses": {"300 K": [0.52, 0.52, 0.52, 0.79], "600 K": [0.62, 0.62, 0.64, 0.93], "900 K": [0.86, 0.86, 0.88, 1.2]}, "seebeck_mass_in_electron_masses": {"300 K": [1.8, 1.8, 1.8, 0.74], "600 K": [1.4, 1.4, 1.4, 1.1], "900 K": [1.4, 1.4, 1.4, 1.3]}, "highest_power_factor_over_relaxation_time_1e10_W_per_m_K2_s": {"300 K": 6.8, "600 K": 8.2, "900 K": 8.7}, "doping_at_that_power_factor_per_cm3": {"300 K": 2e+20, "600 K": 5e+20, "900 K": 1e+21}, "seebeck_coefficient_at_that_power_factor_microvolt_per_K": {"300 K": 57, "600 K": 56, "900 K": 53}, "overlap_of_these_bands_eV": 0.27}, "ground_state": {"method": "r²SCAN", "program": "dft", "energy_above_hull_meV_per_atom": 2, "magnetic_order": "none"}, "notes_on_the_results": {"notes": ["The bands are r²SCAN's, corrected by a fit to HSE06's own levels at 46 k-points. Near the edges the fit misses a point that is left out of it by about 11 meV, on average.", "The bands have an overlap of 0.27 eV, against an overlap of 0.32 eV in r²SCAN with spin–orbit coupling. A narrow gap or an overlap can change much with the method, and these results with it. HSE06 was made self-consistent on a thin k-mesh, which can widen a narrow gap by about 0.05 eV.", "Within 0.3 eV of their top, the valence bands have maxima at the zone-boundary point k = (0.5, 0.5, 0) (one valley), at the zone-boundary point k = (0.5, 0.5, 0.5) (2 valleys, 0.01 eV lower), at Γ (one valley, 0.27 eV lower) and at a point near k = (0.1, 0.07, 0) (one valley, 0.28 eV lower). Here k is in the reciprocal axes of the conventional cell. Valleys with a barrier of under 15 meV between them count as one.", "If the real crystal has a gap, even HSE06 may leave it too narrow or closed, since the structure was relaxed without one, which can move the bonds that set it.", "The undoped crystal's own electrons and holes change the coefficient by 10 μV/K or more up to 10²⁰ per cm³ at 300 K, up to 10²¹ at 600 K and up to 10²¹ at 900 K, and the second set's often at heavier doping and lower temperature too. Those values hang on the overlap, and on giving electrons and holes the same relaxation time.", "The undoped values hang on the overlap, and the coefficient above all on the assumption that electrons and holes have the same relaxation time. At 300, 600 and 900 K the two sets disagree even in its sign, so the bands alone don't settle it.", "The highest power factor is sought among the dopings of 10¹⁷ to 10²¹ per cm³ that give the coefficient the carriers' own sign, and leave the Fermi level within 0.5 eV of the overlap. At 900 K it is still rising at one of those limits. At 300, 600 and 900 K its coefficient is under 100 μV/K in size, so the carriers' own conduction of heat would leave a poor thermoelectric."]}, "run_times": {"this_property": ["r²SCAN+SOC single point with band energies, 11 runs (16 atoms, 5×5×5 k-mesh): from 23 s (bands at 4 k-points) to 2.1 min (bands at 82 k-points) on 16 vCPUs, summing to 13 min.", "Gaussian-process model of a hybrid's correction to the bands, 4 runs: 4 to 5 s each on 4 vCPUs (AMD EPYC), summing to 19 s.", "HSE06+SOC single point with band energies, 3 runs (16 atoms, 2×2×2 k-mesh, light settings): from 14 min (bands at 12 k-points) to 21 min (bands at 18 k-points) on 32 vCPUs (AMD EPYC), summing to 49 min.", "BoltzTraP2, band interpolation and Boltzmann transport (16 atoms, 14 bands, 519 irreducible k-points): 8 s on 4 vCPUs (AMD EPYC).", "BoltzTraP2, band interpolation and search for valleys (16 atoms, 14 bands, 519 irreducible k-points): 6 s on 4 vCPUs (AMD EPYC).", "Together these used 29 vCPU-hours."]}}